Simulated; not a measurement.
{"formula": "GeTe", "space_group": "Pmmn", "property": "Seebeck coefficient against doping and temperature", "of": {"carriers": "holes"}, "method": {"name": "Boltzmann equation at a constant relaxation time, on r²SCAN's bands with spin–orbit coupling and without rVV10", "program": "The DFT code and BoltzTraP2 26.3.1", "known_error": "In our tests on 18 doped crystals with gaps under 1 eV in r²SCAN, it missed 76 measured coefficients by 24 μV/K in the median, and nine in ten by under 100."}, "notes": ["BoltzTraP2 interpolated the bands from 836 k-points that symmetry leaves distinct, and misses further points near the edges by about 14 meV.", "The undoped values hang on the gap, and the coefficient above all on the assumption that electrons and holes have the same relaxation time. At 300 K they hold only for a perfect crystal, since a real one's defects can outnumber so few carriers.", "Each mass is that of one parabolic band with as many holes and the same conductivity or Seebeck coefficient. Those are of the holes alone, and count the undoped crystal's own among them.", "The values without an axis are for grains of all orientations side by side.", "While one sign of carrier conducts, the coefficient depends on how the relaxation time changes with energy, and not on its length. The second set of values has scattering in proportion to the density of states, which in doped crystals missed measurements by more, nearly always falling short, and sometimes had the wrong sign.", "Doping only moves the Fermi level in the static crystal's bands, which is crude at 10²¹ per cm³. Phonon drag and polarons are left out, and whether the crystal can be so doped or so heated isn't calculated."], "caution": "Some of these results are doubtful; see the notes after them.", "values": {"seebeck_coefficient_microvolt_per_K": null}, "structure": {"origin_choice": 2, "cell": {"a": 4.188, "b": 5.954, "c": 4.285}, "sites": [["Ge", "2a", 0.25, 0.25, 0.1928], ["Te", "2b", 0.25, 0.75, 0.2515]], "relaxed_in": "r²SCAN+rVV10", "starting_structure": "a calculated one from the Alexandria database"}, "ground_state": {"method": "r²SCAN+rVV10", "program": "dft", "energy_above_hull_meV_per_atom": 46, "magnetic_order": "none"}, "notes_on_the_results": {"notes": ["The interpolation misses further points near the edges by about 15 meV, which is more than our check allows. So the figures are only a guide, and aren't counted as this crystal's values.", "The undoped crystal's own electrons and holes change the coefficient by 10 μV/K or more up to 10¹⁹ per cm³ at 600 K and up to 10²⁰ at 900 K, and the second set's often at heavier doping and lower temperature too. Those values hang on the gap, and on giving electrons and holes the same relaxation time. r²SCAN usually makes a gap too narrow.", "The bands have a gap of 0.20 eV, against a gap of 0.23 eV without spin–orbit coupling.", "Within 0.3 eV of their top, the valence bands have maxima at a point near k = (0, 0.42, 0.5) (2 valleys), at a point near k = (0, 0, 0.36) (2 valleys, 0.09 eV lower), at a point near k = (0.18, 0.35, 0.18) (8 valleys, 0.18 eV lower) and at the zone-boundary point k = (0.5, 0.5, 0) (one valley, shared by 2 bands, 0.18 eV lower). Here k is in the reciprocal axes of the conventional cell. Valleys with a barrier of under 15 meV between them count as one.", "The highest power factor is sought among the dopings of 10¹⁷ to 10²¹ per cm³ that give the coefficient the carriers' own sign, and leave the Fermi level within 0.5 eV of the gap. At 300 K its coefficient is under 100 μV/K in size, so the carriers' own conduction of heat would leave a poor thermoelectric.", "The remaining notes are on the crystal's structure and ground state.", "The crystal lies 46 meV per atom above another structure of this formula, one from Alexandria in space group R-3m, whose strongest bonds, judged by their lengths, form layers.", "Another structure of this formula, one from the Materials Project in space group R3m, lies 21 meV per atom below the crystal.", "In r²SCAN+rVV10, a gap as narrow as this crystal's is often half the real one, or less."]}, "run_times": {"this_property": ["r²SCAN single point, 2 runs (4 atoms): 5 s (90 k-points) and 6 s (350 k-points) on 4 vCPUs (AMD EPYC).", "r²SCAN single point with band energies, 6 runs (4 atoms, 216 k-points): from 7 s (bands at 39 k-points) to 13 s (bands at 217 k-points) on 4 vCPUs (AMD EPYC), summing to 54 s.", "r²SCAN+SOC single point with band energies, 4 runs (4 atoms, 200 k-points): from 5 s (bands at 72 k-points) to 20 s (bands at 256 k-points) on 16 vCPUs, summing to 48 s.", "BoltzTraP2, band interpolation and Boltzmann transport (4 atoms, 8 bands, 836 irreducible k-points): 45 s on 4 vCPUs (Intel Xeon).", "BoltzTraP2, band interpolation and search for valleys (4 atoms, 8 bands, 836 irreducible k-points): 37 s on 4 vCPUs (Intel Xeon).", "Together these used 23 vCPU-minutes."]}}